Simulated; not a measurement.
{"formula": "BaMg9Zn2", "space_group": "I4_1/amd", "property": "plasma frequency and Fermi velocity", "method": {"name": "r²SCAN", "program": "The DFT code and BoltzTraP2 26.3.1", "known_error": "In our tests on 28 metals, its plasma frequencies missed the measured ones by 13% in the median and were mostly too high, most of all in the magnets Fe and FeSn, at 1.7 and 2.6 times the measured."}, "notes": ["BoltzTraP2 interpolated the bands from 1881 irreducible k-points. The sums over the Fermi surface are at 300 K, without spin–orbit coupling. The plasma frequency is Drude's, unscreened. All electrons are taken to have one mean free path λ, which isn't calculated. Correlations that make electrons heavier are left out."], "values": {"plasma_frequency_eV": 3.02, "rms_fermi_velocity_1e5_m_per_s": 4.76, "resistivity_times_mean_free_path_1e-16_ohm_m2": 28.8, "lowest_plasma_frequency_eV": 2.69, "highest_plasma_frequency_eV": 3.17, "resistivity_times_mean_free_path_along_best_axis_1e-16_ohm_m2": 26.5, "resistivity_times_mean_free_path_along_worst_axis_1e-16_ohm_m2": 34.9}, "structure": {"origin_choice": 2, "cell": {"a": 12.08, "c": 7.763}, "sites": [["Ba", "4a", 0, 0.75, 0.125], ["Mg", "4b", 0, 0.25, 0.375], ["Mg", "32i", 0.1241, 0.0497, 0.1918], ["Zn", "8d", 0, 0, 0.5]], "relaxed_in": "r²SCAN", "starting_structure": "a calculated one from the Alexandria database"}, "ground_state": {"method": "r²SCAN", "program": "dft", "energy_above_hull_meV_per_atom": 0, "magnetic_order": "none"}, "notes_on_the_results": {"notes": ["The plasma frequency is 3.17 eV in the ab plane and 2.69 along c, with a root mean square of 3.02. On their own k-mesh, these sums have 0.36 states per eV and atom at the Fermi level.", "The resistivity times λ is 26.5 × 10⁻¹⁶ Ω m² in the ab plane and 34.9 along c, with a harmonic mean of 28.8."]}, "run_times": {"this_property": ["r²SCAN single point with band energies, 12 runs (24 atoms, 96 k-points): from 23 s (bands at 46 k-points) to 3.6 min (bands at 714 k-points) on 16 vCPUs (Intel Xeon), summing to 20 min.", "BoltzTraP2, band interpolation and Boltzmann transport, 6 runs (24 atoms): from 2 s (8 bands, 26 irreducible k-points) to 26 s (9 bands, 1,881 irreducible k-points) on 4 vCPUs, summing to 44 s.", "Together these used 5.3 vCPU-hours."]}}